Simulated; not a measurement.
{"formula": "Ho3YN4", "space_group": "Pm-3m", "property": "band gap", "method": {"name": "HSE06, without phonons or spin–orbit coupling", "program": "our DFT code", "known_error": "In our tests on six semiconductors with 4f electrons in the core, HSE06's gap was narrower than the measured one, mostly an edge of absorption, by 0.35 eV on average and by up to 0.6."}, "notes": ["Real 4f levels can lie within the gap, and absorb light below it.", "The remaining notes are on the crystal's structure and ground state.", "Ho is calculated as trivalent, with its 4f electrons held in the core, so their moment and levels are left out. Its PAW file is pslibrary's, regenerated with an added f projector that was set by agreement with VASP."], "structure": {"cell": {"a": 4.863}, "sites": [["Ho", "3c", 0, 0.5, 0.5], ["Y", "1a", 0, 0, 0], ["N", "1b", 0.5, 0.5, 0.5], ["N", "3d", 0.5, 0, 0]], "relaxed_in": "r²SCAN", "starting_structure": "a calculated one from the Alexandria database"}, "values": {"band_gap_eV": 0.95, "gap_type": "direct", "valence_top_at": "Γ", "conduction_bottom_at": "Γ", "least_direct_gap_eV": 0.95}, "ground_state": {"method": "r²SCAN", "program": "our DFT code", "energy_above_hull_meV_per_atom": 2, "band_gap_eV": 0.46, "magnetic_order_without_4f_moments": "none"}, "run_times": {"this_property": ["Our DFT code, HSE06 single point (8 atoms, 128 k-points): 12 s on 16 vCPUs (Intel Xeon)."]}}